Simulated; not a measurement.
{"formula": "Tl3Cu3Ta2S8", "space_group": "C2", "property": "point defect", "of": {"defect": "N on S's site", "site": ["S", "4c", 0.1663, 1.0016, 0.9319]}, "method": {"name": "HSE06 supercell at one k-point, with the atoms held where r²SCAN+rVV10 left them after a search in PBEsol, and corrected for its size", "program": "VASP 6.6.1, with our DFT code for the band gap and the permittivities, and pydefect 0.10.1 for the correction", "known_error": "Only two deep acceptors' levels were checked, which were 0.06 and 0.13 eV deeper than measured; it binds localised holes less deeply than our study in r²SCAN, by up to 2 eV in the widest gaps."}, "notes": ["Charges from +1 to −1 were calculated, in a supercell of 64 atoms whose images lie 11.7 Å apart. There, at one mean-value k-point, away from Γ, VASP relaxed twelve defect structures with PBEsol, and then, with r²SCAN+rVV10, the best at each charge that the defect held. A relaxation stops, often at its first step in the second functional, once it is predicted to gain under 4 meV more in the first or 8 meV in the second, and that gain is counted. One that runs out of steps may have up to 50 meV left. The size correction (after Kumagai and Oba) uses a static permittivity of 13.4 to 18.8 by axis. Of three sites it is on the one that is lowest at a charge of −1, by 0.13 and 0.18 eV in PBEsol. Its other charges were started only there, and on another site its levels may differ. Of the four sites that S has, only three were calculated.", "Only the nearest neighbours are listed, so longer bonds may be left out.", "In such a compound of Tl, HSE06's gap may be too wide as well as too narrow, and the levels' depths err with it.", "The remaining notes are on the crystal's structure and ground state.", "r²SCAN+rVV10 puts Cu's and Ag's filled d levels too high, so such a compound's gap is typically 0.6 to 1.1 eV too narrow, and can close.", "With spin–orbit coupling a gap in r²SCAN+rVV10 is usually too narrow, so it needn't be nearer the real one than the gap without."], "caution": "Some of these results are doubtful; see the notes after them.", "values": {"host_band_gap_eV": 2.62, "stable_charges": [0, -1], "further_charges_may_be_stable": true, "transition_levels": [{"charges": "0/-1", "above_valence_band_eV": 0.39, "below_conduction_band_eV": 2.23}]}, "structure": {"cell": {"a": 19.234, "b": 5.514, "c": 7.237, "beta": 96.31}, "sites": [["Tl", "2a", 0, 0, 0], ["Tl", "4c", 0.1785, 0.5091, 0.2071], ["Cu", "2b", 0, 0.747, 0.5], ["Cu", "4c", 0.1263, 0.2452, 0.6808], ["Ta", "4c", 0.1317, 0.7449, 0.6911], ["S", "4c", 0.0383, 0.5094, 0.7564], ["S", "4c", 0.0945, 0.9798, 0.436], ["S", "4c", 0.1663, 1.0016, 0.9319], ["S", "4c", 0.2191, 0.4918, 0.6293]], "relaxed_in": "r²SCAN+rVV10", "starting_structure": "a calculated one from the Materials Project"}, "ground_state": {"method": "r²SCAN+rVV10", "program": "our DFT code", "energy_above_hull_meV_per_atom": 0, "magnetic_order": "none"}, "notes_on_the_results": {"notes": ["VASP then ran HSE06 on two of the defect's structures and on the perfect cell, with the atoms held. Those are the states that were stable in r²SCAN or might become so, and the hybrid hasn't tested any other charge. The valence-band top is the perfect cell's highest level, moved by r²SCAN's step from its k-point to the true top, and the gap of 2.6 eV is HSE06's by our DFT code. These values leave out spin–orbit coupling, which narrows the ground state's gap by 0.22 eV.", "As the Fermi level rises through the gap, the defect's charge goes from 0 to −1. (0/−1) lies 0.39 eV above the valence-band top and 2.23 eV below the conduction-band bottom. No positive state was found to be stable in the gap (but no starting structure put a second hole into the first one's distortion).", "Counting from the valence-band top, the study from r²SCAN+rVV10's energies, in the same gap, has (0/−1) at 0.43 eV. That study's energy at a charge of 0 isn't plain r²SCAN's, whose self-interaction tends to spread a carrier. The trapped hole's energy is taken from its orbital, as calculated in the same structure without that carrier.", "At a charge of −1, it has 1 Ta at 1.86 Å and 1 Cu at 2.04 Å, where S had 1 Ta at 2.29 Å and 1 Cu at 2.32 Å, and lies 0.4 Å off the site, and one Tl atom has moved 1.0 Å towards the defect's site. At a charge of 0, with one unpaired electron and 75% of the atoms' spin on one Cu, one S and one N, it has 1 Ta at 1.85 Å and 1 Cu at 1.97 Å, where S had 1 Ta at 2.29 Å and 1 Cu at 2.32 Å, and lies 0.5 Å off the site.", "At a charge of −1, HSE06 leaves a force of 0.7 eV/Å, net of any in the perfect cell, on an atom, so that state might gain up to some tenths of an eV by relaxing. With self-interaction taken out, the study in r²SCAN traps a hole 0.43 eV from the valence-band top, at a charge of 0. Methods can differ by half an eV or more on such a carrier, even on one structure."]}, "run_times": {"this_property": ["Our DFT code, r²SCAN single point (16 atoms, 30 k-points): 19 s on 4 vCPUs (AMD EPYC).", "Our DFT code, r²SCAN single point (16 atoms, 135 k-points): 12 s on 16 vCPUs (AMD EPYC).", "Our DFT code, r²SCAN single point with band energies, 2 runs (16 atoms, 30 k-points): 11 s (bands at 27 k-points) and 27 s (bands at 79 k-points) on 16 vCPUs (AMD EPYC).", "Our DFT code, HSE06 single point with band energies (16 atoms, 30 k-points, bands at 2 k-points): 3.1 min on 16 vCPUs (Intel Xeon).", "Our DFT code, r²SCAN single point with band energies (16 atoms, 48 k-points, bands at 4 k-points): 36 s on 4 vCPUs (Intel Xeon).", "Our DFT code, r²SCAN DFPT Γ-point phonons, permittivity and Born charges with their ground state (16 atoms, 48 k-points, further k-points of its own for the field's response): 2.4 min on 16 vCPUs (Intel Xeon).", "Our DFT code, r²SCAN DFPT Γ-point phonons with their ground state (16 atoms, 162 k-points): 4.1 min on 16 vCPUs (Intel Xeon).", "pydefect, finite-size charge corrections, 16 runs: 2 to 4 s each on 4 vCPUs (AMD EPYC), summing to 49 s.", "Its runs, timed or not, include those on the perfect crystal, and the semilocal search for the defect's structures."]}}